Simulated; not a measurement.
{"formula": "Sc3In", "space_group": "P6_3/mmc", "property": "surface energy and work function", "of": {"face": "(0 0 0 1)", "termination": "Sc3In, with Sc3In at 2.61 Å beneath it as cut"}, "method": {"name": "r²SCAN on a slab", "program": "dft", "known_error": "In our r²SCAN tests on four faces of Fe and Ni, work functions were 0.25 to 1.0 eV too low, and Fe's mean surface energy matched measurement; other magnets' are untested."}, "notes": ["The slab was started in the crystal's magnetic order, and no other was tried at the face.", "The surface stress is rough: in our test on one face of a metal, it went from 0.8 to 1.9 N/m with the mesh and the thickness.", "The moments are sizes, for each element's outermost atoms, however deep those lie. Each is within a sphere whose radius is about 0.4 of its atom's shortest bond, so a change in that bond at the face changes the value by that alone.", "The cut breaks 16.9 Sc–In (3.18 Å) and 16.9 Sc–Sc (3.21 Å) bonds per nm², for the two new faces together.", "The slab is bare and stoichiometric. A learned potential (PET-OMat) chose its cut and starting positions, from which r²SCAN relaxed it. A reconstruction may have been missed, and no other thickness was tried.", "The remaining notes are on the crystal's structure and ground state.", "r²SCAN can give a metal moments that are too large, or that the real one lacks, and can choose the wrong order."], "values": {"surface_energy_J_per_m2": 1.19, "work_function_eV": 3.8, "tensile_surface_stress_averaged_over_directions_N_per_m": 0.6, "outer_atoms_move_out_from_slab_middle_A": {"Sc": -0.04, "In": -0.06}, "moment_within_spheres_of_topmost_atoms_μB": {"Sc": 0.64}, "their_moment_within_spheres_in_the_crystal_μB": {"Sc": 0.46}}, "structure": {"cell": {"a": 6.402, "c": 5.215}, "sites": [["Sc", "6h", 0.8307, 0.6614, 0.25], ["In", "2c", "1/3", "2/3", 0.25]], "relaxed_in": "r²SCAN", "starting_structure": "a measured one from the Crystallography Open Database", "slab": {"atoms": 16, "thickness_A": 10.4, "surface_cell": {"a": 6.4, "b": 6.4, "gamma": 120.0}}}, "ground_state": {"method": "r²SCAN", "program": "dft", "energy_above_hull_meV_per_atom": 0, "magnetic_order": "ferromagnetic"}, "run_times": {"this_property": ["The learned potential PET-OMat, first guess at the structure, which DFT may not use (8 atoms): 10 s on 4 vCPUs (AMD EPYC).", "The learned potential PET-OMat, screening and relaxations of candidate slabs, 3 runs (at most 96 atoms): from 17 s (1 face) to 2.0 min (12 faces) on 16 vCPUs (AMD EPYC), summing to 2.9 min.", "r²SCAN relaxation in a fixed cell, 4 runs (spin-polarised, cell with vacuum): from 22 s (16 atoms, 36 k-points, 4 steps) to 2.2 min (24 atoms, 36 k-points, 4 steps) on 16 vCPUs (AMD EPYC), summing to 4.5 min.", "r²SCAN single point, 6 runs (spin-polarised): from 19 s (8 atoms, 1,053 k-points) to 2.8 min (24 atoms, 81 k-points, cell with vacuum) on 16 vCPUs (AMD EPYC), summing to 6.0 min.", "Together these used 3.6 vCPU-hours.", "These runs were for 3 cuts of its faces together."]}}